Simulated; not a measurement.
{"property": "charge levels of a point defect", "host": "θ-Al₂O₃", "formula": "Al2O3", "space_group": "C2/m", "defect": "Mg on a site of Al", "symbol": "Mg_Al", "method": "The defects' values and the gaps are calculated by DFT, and not measured. The main ones are the hybrid HSE06's, with PBE0's and r²SCAN's beside them where those were obtained. The program is the DFT code, a plane-wave PAW code, at 420 eV, with one mean-value k-point in each supercell. In every functional the cell is held at r²SCAN's lattice, and the host's sites and the distances between them are r²SCAN's. At each charge r²SCAN relaxed many starts in the small cell (sites, bonds made or broken, spins and random moves), and the best of those in the main cell. HSE06 then relaxed the best few at the charges that might be stable, with further starts where a carrier might settle on one atom. PBE0, whose gap is wider, relaxed HSE06's lowest states again. Charged cells have Kumagai and Oba's correction (Phys. Rev. B 89, 195205), by our own code, with the static permittivity. Band edges are the perfect crystal's in the same functional, a hybrid's from a coarse mesh plus r²SCAN's change to a fine one, and they aren't shifted to the measured gap. As a check of the size, r²SCAN's lowest structures were relaxed again in the large cell. There is no spin–orbit coupling, dispersion term or vibrational energy. Each run's spin is collinear and fixed. Open shells with no net spin were tried only on dangling bonds in a covalent crystal, or where some moments had turned over by themselves. Holes on separate anions were mostly tried only with parallel spins, so their net spin is undecided.", "known_error": "Against 60 measured levels of pairs, most of them in Si and none a deep one in an oxide, this method's HSE06 missed by 0.09 eV on average and by at most 0.42, so close levels or spins may be in the wrong order, and 14 of the 60 came out metastable or at or beyond a band's edge. Against 18 measured binding energies HSE06 missed by 0.21 eV on average and by at most 0.74, nearly always binding too strongly. Other functionals' values weren't checked against measurements. Levels in wide-gap oxides and nitrides are probably less sure, since they move with the share of exact exchange. The large cell moved about 95% of r²SCAN's levels and bindings by 0.09 eV or less, though it tends to move a layered host's further. Searching 61 defects again, with three times the random moves, found a lower state in HSE06 for 5 of them, by 0.2 to 0.5 eV, and at 7 of 183 stable charges.", "definitions": "Each charge has the lowest sites, shape and spin that were found for it, so a level may join states on unlike sites. Levels are thermodynamic. Stable charges, structures and unlabelled values are HSE06's. A level at or just beyond an edge is of a localised state, and may lie inside the real gap, above all where HSE06's is too narrow. Another functional's values are for the same charges, from its own valence band, and may lie outside its own gap. They're left out where no such state was obtained in it, or its lowest isn't counted. A state isn't counted if a carrier has over 30% of its weight spread on the far half of the atoms, so shallow, hydrogen-like levels are missing, and such a donor or acceptor shows as charged across the gap. Nor is one in which the host breaks down at an extreme charge, by joining its anions with more holes than the parts bring or by further atoms leaving their sites, though most that have a milder charge's shape do count, as do most pairs with v_O at +2. Such states weren't searched in full. A state's energy is its cell's less the perfect cell's, with its electrons exchanged at the valence band's top and no reservoir for its atoms. Its nearest atoms are in Å from its middle. An atom's moment is the spin in its share of the cell, which can be a neighbour's dangling bond's. A small v is a vacancy.", "notes_with_values_in_HSE06_unless_they_name_another_method": [], "band_gap_eV": {"HSE06": 6.57, "PBE0": 7.32, "r2SCAN": 5.55}, "stable_charges_in_HSE06": [1, 0, -1], "charge_transition_levels": [{"transition": "(+1/0)", "above_valence_band_eV": {"HSE06": 0.18, "PBE0": 0.56}, "below_conduction_band_in_HSE06_eV": 6.39}, {"transition": "(0/-1)", "above_valence_band_eV": {"HSE06": 0.57, "PBE0": 0.95, "r2SCAN": 0.24, "r2SCAN_in_the_large_cell": 0.21}, "below_conduction_band_in_HSE06_eV": 6.0}], "states": [{"method": "HSE06", "charge": 2, "stable_for_fermi_levels_eV": null, "net_spin_μB": 3, "structure": "One Mg lies on a 6-fold site of Al, with 6 O at 1.98 to 2.10 Å. Its largest moments, in μB, are 0.80 on O, 0.80 on O, 0.49 on O and 0.44 on O.", "energy_eV": {"HSE06": -1381.896}, "of_which_Kumagai_Oba_correction_eV": 0.743}, {"method": "HSE06", "charge": 1, "stable_for_fermi_levels_eV": [0.0, 0.18], "net_spin_μB": 2, "structure": "One Mg lies on a 6-fold site of Al, with 6 O at 1.94 to 2.11 Å. Its largest moments, in μB, are 0.81 on O and 0.81 on O.", "energy_eV": {"HSE06": -1382.301}, "of_which_Kumagai_Oba_correction_eV": 0.184, "nearest_atoms": ["Mg 0.00 0.00 0.00", "O 1.86 0.00 0.55", "O -1.94 0.00 -0.50", "O 0.09 1.58 -1.27", "O 0.09 -1.58 -1.27", "O -0.33 -1.58 1.36", "O -0.33 1.58 1.36"], "next_state_found": {"method": "HSE06", "higher_by_eV": {"HSE06": 0.12}, "net_spin_μB": 2, "structure": "One Mg lies on a 6-fold site of Al, with 6 O at 1.97 to 2.11 Å. Its largest moments, in μB, are 0.80 on O, 0.54 on O and 0.38 on O."}}, {"method": "HSE06", "charge": 0, "stable_for_fermi_levels_eV": [0.18, 0.57], "net_spin_μB": 1, "structure": "One Mg lies on a 6-fold site of Al, with 6 O at 1.96 to 2.12 Å. Its largest moments, in μB, are 0.80 on O.", "energy_eV": {"HSE06": -1382.123}, "of_which_Kumagai_Oba_correction_eV": 0, "nearest_atoms": ["Mg 0.00 0.00 0.00", "O 1.91 0.08 0.44", "O -0.39 -1.51 1.24", "O -1.93 0.09 -0.62", "O 0.11 -1.51 -1.37", "O 0.12 1.64 -1.34", "O -0.31 1.66 1.29"]}, {"method": "HSE06", "charge": -1, "stable_for_fermi_levels_eV": [0.57, 6.57], "net_spin_μB": 0, "structure": "One Mg lies on a 6-fold site of Al, with 6 O at 1.97 to 2.13 Å.", "energy_eV": {"HSE06": -1381.554}, "of_which_Kumagai_Oba_correction_eV": 0.193, "nearest_atoms": ["Mg 0.00 0.00 0.00", "O 1.95 0.00 0.34", "O -0.38 1.59 1.17", "O -0.38 -1.58 1.17", "O -1.92 0.00 -0.73", "O 0.13 -1.56 -1.43", "O 0.13 1.56 -1.44"]}, {"method": "HSE06", "charge": -2, "stable_for_fermi_levels_eV": null, "net_spin_μB": 1, "structure": "One Mg lies on a 6-fold site of Al, with 6 O at 1.99 to 2.14 Å. Its largest moments, in μB, are 0.26 on Al and 0.26 on Al.", "energy_eV": {"HSE06": -1373.807}, "of_which_Kumagai_Oba_correction_eV": 0.746}], "search": {"charges_tried": [-3, -2, -1, 0, 1, 2], "r2SCAN_relaxations_in_the_small_cell": 334, "r2SCAN_relaxations_in_the_main_cell": 16, "HSE06_relaxations": 19}, "host_crystal": {"lattice": "relaxed in r²SCAN", "primitive_cell_Å": ["0.0000 2.9092 0.0000", "-1.3529 0.0000 5.4543", "5.9033 -1.4546 -0.0127"], "atoms_Å": ["Al 0.6674 0.0000 1.6106", "Al 3.8830 1.4546 3.8310", "Al 3.7904 0.0000 0.9883", "Al 0.7599 1.4546 4.4533", "O 1.0732 0.0000 3.3170", "O 3.4771 1.4546 2.1246", "O 1.9574 0.0000 0.3608", "O 2.5929 1.4546 5.0808", "O 4.8216 0.0000 4.1177", "O -0.2713 1.4546 1.3239"], "static_permittivity_in_r2SCAN_xx_yy_zz": [8.1, 8.5, 8.4], "supercells": {"small": {"atoms": 100, "nearest_image_Å": 10.2}, "main": {"atoms": 190, "nearest_image_Å": 12.9, "matrix": [[4, -1, 0], [1, -1, -2], [3, 2, 1]], "k_point": [0.188, 0.353, 0.25]}, "large": {"atoms": 380, "nearest_image_Å": 16.2}}}, "run_times": ["search of many r²SCAN relaxations, four at a time, in the small cell, 6 runs (100 atoms): 790 to 1,867 s each on 16 vCPUs (AMD EPYC).", "r²SCAN relaxation, in the main cell, 17 runs: 33 to 245 s each on 8 vCPUs (AMD EPYC).", "HSE06 band edges, in the primitive cell (10 atoms): 11 s on 32 vCPUs (AMD EPYC).", "r²SCAN band edges, in the primitive cell, 2 runs (10 atoms): 6 to 38 s each on 32 vCPUs (AMD EPYC).", "HSE06 relaxation, in the main cell, 20 runs: 5 to 19 s each on one H100.", "r²SCAN relaxation, in the large cell, 4 runs: 4 to 7 s each on one H100.", "PBE0 relaxation, in the main cell, 5 runs: 5 to 11 s each on one H100.", "PBE0 band edges, in the primitive cell (10 atoms): 12 s on 32 vCPUs (AMD EPYC)."]}